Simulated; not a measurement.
{"material": "amorphous SiO₂/largely crystalline HfO₂ with an oxide layer of 50% Al and 50% Ca, at 3.6×10¹⁴ cations/cm²", "family": "thinner and thicker dipole layers between amorphous silica and largely crystalline hafnia", "design": {"dopant": "Al", "codopant": "Ca", "share": 50, "cations": 4}, "added_cations_1e14_per_cm2": {"Al": 1.81, "Ca": 1.81}, "method": "Learned potentials made this structure. NEP89 quenched the two films, and PET-MAD relaxed them, and then, with every mass set to 25 u, melted the middle of the stack at 5000 K, held it at 3200 K for 4.5 ps, cooled it to 1400 K in 9 ps and then to 100 K, and relaxed it. r²SCAN at 500 eV (PAW, Γ point, dipole correction) then relaxed it for up to 12 steps, towards 0.12 eV/Å. Atoms tagged 0 stayed where the potentials put them, and those tagged 2 moved as one body. The undoped stacks' and crystalline oxides' values were calculated beforehand in the DFT code, with the same PAW files. A threshold shift is the vacuum step of a blank, which is the same stack with a layer of HfO₂, less this stack's. The blank's layer has as many cations as this one. What HSE06 adds to the blank is taken from a blank with eight. No cell was tested for whether bonds still join the silica to the hafnia.", "check_against_measurements": "At this dose the method failed its check. With La, Al and Y, mean shifts from the blank were 0.165 V off, where predicting no shift gives 0.166, though the three came out in the measured order. From the stack with no layer, which wasn't the check's zero, they were 0.05 V off. The measured values were interpolated or scaled from other doses, and the other elements and quantities are unchecked at this one. Measured with Al alone, in other stacks: +40 mV for each 10¹⁴/cm² (Suarez-Segovia et al., IEEE Electron Device Letters), and +0.12 V for 0.56 nm of its oxide (Zheng et al., IEEE Transactions on Electron Devices, 2022). No measured shift was compared for Ca.", "limits": "There is no silicon channel, gate metal or fixed charge, and the layer was put at the interface by hand. The potentials have no explicit long-range electrostatics. PET-MAD's energies favour large dipoles more than r²SCAN's do, so it probably exaggerates differences between layers. The slab's free faces can set its gap. The melt's height is fixed by an assumed volume for each oxide, which the added thickness mostly repeats.", "note": "This is one small glass. Its step scatters from glass to glass by 0.6 to 1.2 V, depending on the layer, so only the mean of many is a prediction. A state's shares are as the DFT code divides it among the atoms, and another division would give other shares.", "zero_of_the_shifts": "The blank only adds HfO₂ to HfO₂, which should shift nothing, yet its vacuum step lies 0.21 ± 0.05 V from that of the stack with no layer, for an unknown cause. So the zero of these shifts is unsure by about that much, and those from the blank were mostly more negative than the measured ones.", "threshold_shift_of_all_cells_V": {"mean": -0.305, "standard_error": 0.076, "cells": 128, "mean_from_the_stack_with_no_layer": -0.091}, "r2SCAN": {"vacuum_step_hafnia_less_silica_eV": -1.505, "slab_gap_eV": 3.964, "highest_filled_state_shares": {"Si": 0.04, "O": 0.94, "Hf": 0.01, "Al": 0.0, "Ca": 0.01}, "lowest_empty_state_shares": {"Si": 0.02, "O": 0.42, "Hf": 0.55, "Al": 0.0, "Ca": 0.0}, "threshold_shift_V": -0.315, "largest_force_left_eV_per_angstrom": 0.101, "dopants": {"Al": {"effective_coordination_number": 3.91, "oxygen_bond_angstrom": 1.776, "share_of_its_oxygens_on_Si": 0.38, "share_of_its_oxygens_on_Hf": 0.75}, "Ca": {"effective_coordination_number": 5.14, "oxygen_bond_angstrom": 2.378, "share_of_its_oxygens_on_Si": 0.82, "share_of_its_oxygens_on_Hf": 0.73}}, "Si_O_Si_bridges": 39, "oxygens_on_one_Si": 18, "O_O_bonds": 0}, "structure_from_the_learned_potentials": {"cell_angstrom": [10.5, 10.5, 28.0], "elements": "Si Si Si O O O O O Si O O O O O O O O O Si O Si O O O Si O O O O O Si O Si O O Si Si O Si Si Si O O O Si O O O Si O O Si O Si Si O O O O O O O O Si O O O Si Si O Si Si Hf O O Hf Hf O Hf O O O O O O Hf O Hf O Hf Hf O O Hf Hf O O O O Hf O O Hf O O O O Hf Hf Hf O Hf O O O O O Hf O O O O O Hf O Hf Hf O Hf O O O Hf O Hf O O O O O Hf O O O Al Ca O O O Al Ca O O", "tags": "101000110010010110110100101010110101100011110110011011010001100101011000122122212221121222221212122211121121112211112121112121221111222221211121111111111", "positions_angstrom": [[4.998, 9.524, 10.875], [5.356, 6.507, 6.111], [5.483, 1.674, 9.447], [4.18, 5.397, 5.95], [1.628, 4.806, 5.878], [1.114, 8.47, 8.045], [4.784, 2.685, 10.465], [6.673, 3.868, 18.49], [8.049, 5.33, 6.323], [6.78, 2.412, 8.776], [1.092, 1.062, 16.648], [6.089, 2.103, 6.259], [2.906, 4.525, 8.174], [3.502, 3.825, 12.427], [0.042, 10.028, 6.246], [7.986, 5.789, 16.608], [6.123, 4.553, 11.797], [6.75, 5.894, 5.518], [2.882, 5.599, 9.4], [10.344, 1.634, 13.669], [1.043, 8.726, 6.453], [5.492, 8.134, 10.042], [2.514, 9.02, 5.894], [9.442, 9.755, 8.579], [0.593, 1.796, 9.736], [4.476, 9.098, 7.797], [3.412, 9.533, 10.558], [7.927, 3.803, 6.831], [0.767, 9.144, 10.539], [8.487, 1.21, 7.028], [0.351, 4.53, 10.551], [1.887, 10.164, 12.658], [0.017, 8.71, 9.203], [0.052, 3.925, 12.048], [3.513, 2.834, 6.237], [3.76, 3.078, 13.87], [9.186, 5.353, 15.516], [0.571, 7.324, 5.792], [4.574, 1.642, 6.61], [4.758, 7.742, 8.631], [4.658, 4.048, 11.299], [9.895, 1.685, 10.899], [5.784, 0.295, 10.228], [5.297, 9.29, 12.407], [0.358, 5.767, 6.231], [0.955, 3.345, 9.656], [1.844, 0.998, 10.328], [5.62, 6.753, 7.694], [9.351, 6.058, 8.757], [1.514, 5.662, 10.32], [9.375, 4.974, 9.97], [4.083, 9.208, 6.216], [4.12, 5.262, 10.382], [4.329, 5.669, 15.154], [9.804, 0.37, 7.45], [9.599, 7.437, 9.53], [4.896, 7.964, 5.492], [0.142, 5.61, 7.852], [4.504, 1.344, 8.215], [8.276, 2.684, 12.936], [3.597, 4.234, 15.018], [0.369, 1.413, 8.155], [4.37, 0.25, 5.792], [7.539, 8.848, 14.486], [9.456, 5.36, 5.496], [3.246, 6.839, 15.223], [3.315, 7.041, 8.797], [1.985, 10.067, 11.082], [9.809, 2.485, 12.339], [8.207, 6.273, 7.643], [3.06, 4.377, 6.551], [7.349, 2.369, 7.24], [6.517, 7.545, 16.879], [10.053, 5.17, 22.452], [6.556, 7.977, 22.507], [8.407, 10.456, 18.348], [1.306, 9.128, 22.076], [10.055, 10.42, 22.453], [8.303, 3.878, 22.081], [2.875, 1.804, 14.214], [1.305, 7.658, 20.686], [1.303, 5.134, 20.494], [3.053, 5.17, 22.448], [1.454, 4.292, 17.409], [6.553, 1.09, 18.827], [3.055, 1.294, 20.978], [5.258, 0.688, 16.615], [8.306, 9.127, 22.081], [6.551, 2.728, 22.508], [6.554, 1.291, 20.983], [1.304, 3.878, 22.076], [8.302, 2.407, 20.694], [4.45, 3.265, 17.567], [3.055, 6.544, 20.978], [8.278, 5.071, 18.491], [4.813, 10.384, 20.495], [4.541, 8.409, 17.339], [3.055, 7.98, 22.503], [4.81, 5.134, 20.496], [4.805, 3.878, 22.078], [3.072, 0.321, 18.67], [3.118, 6.166, 18.807], [1.197, 10.25, 18.181], [8.305, 7.657, 20.692], [7.547, 0.011, 14.409], [6.03, 8.466, 15.094], [8.304, 5.131, 20.498], [6.822, 4.079, 13.635], [1.511, 0.254, 14.503], [0.186, 2.829, 17.27], [4.807, 7.658, 20.69], [10.052, 1.292, 20.98], [1.633, 8.172, 17.238], [9.449, 3.548, 18.542], [8.511, 1.276, 16.83], [6.508, 6.412, 18.792], [8.304, 10.382, 20.498], [6.17, 2.388, 17.171], [6.554, 5.168, 22.455], [10.214, 1.033, 18.865], [5.174, 5.849, 16.583], [9.998, 6.351, 18.848], [1.303, 10.383, 20.494], [8.562, 1.617, 14.85], [10.058, 7.98, 22.504], [4.959, 10.158, 18.269], [4.808, 9.128, 22.078], [1.302, 2.407, 20.687], [1.27, 6.134, 17.974], [5.313, 2.597, 13.747], [6.89, 9.108, 18.116], [9.743, 3.786, 15.754], [6.556, 6.542, 20.982], [4.805, 2.409, 20.688], [10.054, 6.543, 20.98], [6.555, 10.418, 22.457], [3.056, 10.421, 22.446], [8.413, 5.275, 14.111], [3.052, 2.73, 22.502], [9.877, 9.176, 17.805], [4.841, 4.982, 18.402], [3.015, 9.725, 15.307], [10.055, 2.73, 22.505], [8.308, 8.313, 15.873], [3.145, 8.262, 16.208], [6.209, 7.156, 12.308], [7.922, 8.108, 13.168], [10.371, 6.45, 15.994], [5.533, 5.685, 14.062], [10.096, 8.284, 16.199], [4.929, 0.097, 14.323], [0.115, 9.483, 15.07], [7.13, 2.961, 15.427]]}, "structure_after_r2SCAN": {"cell_angstrom": [10.5, 10.5, 28.0], "elements": "Si Si Si O O O O O Si O O O O O O O O O Si O Si O O O Si O O O O O Si O Si O O Si Si O Si Si Si O O O Si O O O Si O O Si O Si Si O O O O O O O O Si O O O Si Si O Si Si Hf O O Hf Hf O Hf O O O O O O Hf O Hf O Hf Hf O O Hf Hf O O O O Hf O O Hf O O O O Hf Hf Hf O Hf O O O O O Hf O O O O O Hf O Hf Hf O Hf O O O Hf O Hf O O O O O Hf O O O Al Ca O O O Al Ca O O", "tags": "101000110010010110110100101010110101100011110110011011010001100101011000122122212221121222221212122211121121112211112121112121221111222221211121111111111", "positions_angstrom": [[5.062, 9.5, 10.834], [5.356, 6.507, 6.111], [5.496, 1.662, 9.439], [4.18, 5.397, 5.95], [1.628, 4.806, 5.878], [1.114, 8.47, 8.045], [4.839, 2.658, 10.498], [7.126, 3.837, 18.382], [8.049, 5.33, 6.323], [6.78, 2.412, 8.776], [1.486, 1.03, 16.56], [6.089, 2.103, 6.259], [2.906, 4.525, 8.174], [3.716, 3.91, 12.46], [0.042, 10.028, 6.246], [8.379, 5.785, 16.538], [6.304, 4.549, 11.716], [6.75, 5.894, 5.518], [2.947, 5.587, 9.399], [10.607, 1.642, 13.636], [1.043, 8.726, 6.453], [5.554, 8.112, 10.012], [2.514, 9.02, 5.894], [9.442, 9.755, 8.579], [0.714, 1.796, 9.691], [4.476, 9.098, 7.797], [3.484, 9.462, 10.497], [7.927, 3.803, 6.831], [0.803, 9.184, 10.513], [8.487, 1.21, 7.028], [0.428, 4.537, 10.515], [2.058, 10.228, 12.563], [0.017, 8.71, 9.203], [0.224, 3.909, 12.014], [3.513, 2.834, 6.237], [4.033, 3.112, 13.855], [9.536, 5.358, 15.403], [0.571, 7.324, 5.792], [4.574, 1.642, 6.61], [4.758, 7.742, 8.631], [4.811, 4.067, 11.266], [10.082, 1.63, 10.897], [5.832, 0.274, 10.186], [5.4, 9.278, 12.361], [0.358, 5.767, 6.231], [1.01, 3.356, 9.598], [1.998, 0.993, 10.201], [5.62, 6.753, 7.694], [9.351, 6.058, 8.757], [1.593, 5.66, 10.326], [9.43, 4.973, 9.976], [4.083, 9.208, 6.216], [4.23, 5.248, 10.328], [4.665, 5.656, 15.135], [9.804, 0.37, 7.45], [9.605, 7.434, 9.539], [4.896, 7.964, 5.492], [0.142, 5.61, 7.852], [4.504, 1.344, 8.215], [8.503, 2.642, 12.872], [3.923, 4.225, 15.045], [0.369, 1.413, 8.155], [4.37, 0.25, 5.792], [7.817, 8.818, 14.36], [9.456, 5.36, 5.496], [3.564, 6.808, 15.241], [3.315, 7.041, 8.797], [2.077, 10.072, 10.99], [10.037, 2.457, 12.305], [8.207, 6.273, 7.643], [3.06, 4.377, 6.551], [7.349, 2.369, 7.24], [6.911, 7.524, 16.803], [10.503, 5.101, 22.368], [7.006, 7.908, 22.424], [8.826, 10.433, 18.27], [1.757, 9.059, 21.992], [10.505, 10.351, 22.369], [8.754, 3.808, 21.997], [3.151, 1.832, 14.176], [1.755, 7.589, 20.602], [1.753, 5.065, 20.41], [3.504, 5.101, 22.364], [1.839, 4.296, 17.276], [6.98, 1.051, 18.745], [3.505, 1.225, 20.894], [5.654, 0.659, 16.544], [8.757, 9.058, 21.997], [7.002, 2.658, 22.424], [7.004, 1.222, 20.899], [1.754, 3.809, 21.992], [8.752, 2.338, 20.61], [4.86, 3.243, 17.518], [3.506, 6.475, 20.894], [8.738, 5.028, 18.405], [5.263, 10.314, 20.411], [4.936, 8.406, 17.264], [3.506, 7.911, 22.419], [5.26, 5.065, 20.412], [5.255, 3.809, 21.994], [3.49, 0.307, 18.588], [3.552, 6.108, 18.72], [1.616, 10.208, 18.082], [8.756, 7.588, 20.608], [7.83, -0.018, 14.325], [6.338, 8.427, 15.009], [8.754, 5.062, 20.414], [7.102, 4.072, 13.531], [1.835, 0.253, 14.442], [0.587, 2.825, 17.134], [5.258, 7.589, 20.606], [10.503, 1.223, 20.897], [2.08, 8.206, 17.22], [9.91, 3.504, 18.469], [8.903, 1.267, 16.742], [6.95, 6.377, 18.713], [8.754, 10.313, 20.414], [6.562, 2.362, 17.106], [7.004, 5.099, 22.371], [10.629, 0.966, 18.783], [5.565, 5.839, 16.52], [10.456, 6.303, 18.753], [1.753, 10.314, 20.41], [8.84, 1.586, 14.773], [10.508, 7.91, 22.42], [5.376, 10.129, 18.198], [5.259, 9.059, 21.995], [1.753, 2.338, 20.603], [1.72, 6.131, 17.864], [5.581, 2.619, 13.68], [7.31, 9.077, 18.027], [10.089, 3.802, 15.675], [7.006, 6.472, 20.898], [5.256, 2.34, 20.605], [10.504, 6.474, 20.896], [7.005, 10.349, 22.373], [3.506, 10.352, 22.363], [8.707, 5.257, 14.028], [3.503, 2.661, 22.418], [10.253, 9.141, 17.671], [5.289, 4.954, 18.337], [3.369, 9.711, 15.18], [10.505, 2.66, 22.421], [8.638, 8.273, 15.709], [3.543, 8.288, 16.139], [6.359, 7.177, 12.249], [8.13, 8.127, 12.999], [10.73, 6.459, 15.86], [5.82, 5.676, 13.998], [10.404, 8.264, 16.072], [5.257, 0.138, 14.251], [0.456, 9.467, 14.985], [7.436, 2.953, 15.337]]}, "run_times": ["melt and quench of 2 cells with the learned potential PET-MAD, 64 runs (153 atoms): 3,004 to 7,152 s each on 4 vCPUs (AMD EPYC).", "r²SCAN relaxation, 128 runs (153 atoms): 80 to 699 s each on 16 vCPUs (AMD EPYC, Intel Xeon).", "HSE06 single point, 4 runs (153 atoms): 375 to 753 s each on 16 vCPUs (AMD EPYC, Intel Xeon)."]}